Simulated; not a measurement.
{"formula": "MnZn3", "space_group": "Pm-3m", "property": "surface energy and work function", "of": {"face": "(1 1 0)", "termination": "half a plane of Zn, with MnZn at 1.34 Å beneath it as cut"}, "method": {"name": "r²SCAN on a slab", "program": "dft", "known_error": "In our r²SCAN tests on four faces of Fe and Ni, work functions were 0.25 to 1.0 eV too low, and Fe's mean surface energy matched measurement; other magnets' are untested."}, "notes": ["The slab was started in the crystal's magnetic order, and no other was tried at the face.", "The surface stress is rough: in our test on one face of a metal, it went from 0.8 to 1.9 N/m with the mesh and the thickness.", "The moments are sizes, for each element's outermost atoms, however deep those lie. Each is within a sphere whose radius is about 0.4 of its atom's shortest bond, so a change in that bond at the face changes the value by that alone.", "The cut leaves half of one plane on each side, and a face that ends in a whole plane can have very different values.", "The cut breaks 29.2 Mn–Zn (2.69 to 2.70 Å) and 29.2 Zn–Zn (2.69 to 2.70 Å) bonds per nm², for the two new faces together.", "The slab is bare and stoichiometric. A learned potential (PET-OMat) chose its cut and starting positions, from which r²SCAN relaxed it. A reconstruction may have been missed, and no other thickness was tried.", "The remaining notes are on the crystal's structure and ground state.", "r²SCAN can give a metal moments that are too large, or that the real one lacks, and can choose the wrong order."], "caution": "The crystal's structure or ground state is in some doubt; see the notes after the results.", "values": {"surface_energy_J_per_m2": 1.29, "work_function_eV": 4.35, "tensile_surface_stress_averaged_over_directions_N_per_m": 1.3, "outer_atoms_move_out_from_slab_middle_A": {"Zn": -0.07}, "moment_within_spheres_of_topmost_atoms_μB": {"Mn": 3.92}, "their_moment_within_spheres_in_the_crystal_μB": {"Mn": 3.55}}, "structure": {"cell": {"a": 3.809}, "sites": [["Mn", "1a", 0, 0, 0], ["Zn", "3c", 0, 0.5, 0.5]], "relaxed_in": "r²SCAN", "starting_structure": "a measured one from the Crystallography Open Database", "slab": {"atoms": 32, "thickness_A": 10.8, "surface_cell": {"a": 5.38, "b": 7.65, "gamma": 90.0}}}, "ground_state": {"method": "r²SCAN", "program": "dft", "energy_above_hull_meV_per_atom": 0, "magnetic_order": "antiferromagnetic"}, "notes_on_the_results": {"notes": ["Another cut of this face gives 1.39 J/m², as the mean of its two sides.", "Another cut of this face gives 1.38 J/m².", "The remaining notes are on the crystal's structure and ground state.", "In its magnetic order, a distortion strains the crystal by up to 0.4%, which is averaged out in the structure that is given."]}, "run_times": {"this_property": ["The learned potential PET-OMat, first guess at the structure, which DFT may not use (8 atoms): 8 s on 4 vCPUs (Intel Xeon).", "The learned potential PET-OMat, screening and relaxations of candidate slabs, 3 runs (at most 96 atoms): from 22 s (1 face) to 1.7 min (8 faces) on 16 vCPUs, summing to 2.8 min.", "r²SCAN relaxation in a fixed cell, 5 runs (spin-polarised, cell with vacuum): from 22 s (24 atoms, 49 k-points, 4 steps) to 78 s (32 atoms, 35 k-points, 5 steps) on 16 vCPUs (AMD EPYC), summing to 4.0 min.", "r²SCAN single point, 9 runs (spin-polarised): from 11 s (8 atoms, 2,057 k-points) to 94 s (32 atoms, 88 k-points, cell with vacuum) on 16 vCPUs (AMD EPYC), summing to 6.2 min.", "Together these used 3.5 vCPU-hours.", "These runs were for 5 cuts of its faces together."]}}